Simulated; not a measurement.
{"formula": "CuC6O4N8H4", "space_group": "P-1", "property": "band gap", "method": {"name": "HSE06, without phonons or spin–orbit coupling", "program": "dft", "known_error": "In our tests on nine magnetic oxides of copper, HSE06's gap was always wider than the measured one, by 1.4 eV on average."}, "notes": ["Whether the gap is direct is judged in the zone of the magnetic cell, which is twice as large as the crystal's primitive cell and folds its bands.", "Excitations within a partly filled d shell can absorb light far below this gap.", "The remaining notes are on the crystal's structure and ground state.", "r²SCAN+rVV10 can choose the wrong magnetic order, or give one to a crystal that really has none."], "structure": {"cell": {"a": 6.283, "b": 6.791, "c": 6.766, "alpha": 111.32, "beta": 102.53, "gamma": 104.42}, "sites": [["Cu", "1a", 0, 0, 0], ["C", "2i", 0.1714, 0.4228, 0.9679], ["C", "2i", 0.1738, 0.6256, 0.9633], ["C", "2i", 0.2136, 0.867, 0.6295], ["O", "2i", 0.3999, 0.3163, 0.5746], ["O", "2i", 0.4053, 0.169, 0.2316], ["N", "2i", 0.0018, 0.7012, 0.995], ["N", "2i", 0.1218, 0.9454, 0.7534], ["N", "2i", 0.2982, 0.7786, 0.4745], ["N", "2i", 0.4926, 0.236, 0.44], ["H", "2i", 0.3082, 0.3584, 0.939], ["H", "2i", 0.316, 0.7276, 0.9355]], "relaxed_in": "r²SCAN+rVV10", "starting_structure": "a measured one from the Crystallography Open Database"}, "values": {"band_gap_eV": 3.93, "gap_type": "indirect, but nearly direct", "least_direct_gap_eV": 3.94, "sizes_of_the_largest_moments_within_atomic_spheres_μB": {"Cu": 0.75}}, "ground_state": {"method": "r²SCAN+rVV10", "program": "dft", "energy_above_hull_meV_per_atom": 574, "band_gap_eV": 1.74, "magnetic_order": "antiferromagnetic"}, "run_times": {"this_property": ["HSE06 single point with band energies (46 atoms, 18 k-points, bands at 7 k-points, spin-polarised): 78 s on 16 vCPUs (AMD EPYC)."]}}